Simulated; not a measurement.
{"formula": "La2CoGe3", "space_group": "P6/mmm", "property": "magnetic moments under pressure", "method": {"name": "r²SCAN, from cells of slightly less and more volume with the shape and atoms relaxed, at 0 K", "program": "dft", "known_error": "In our tests of r²SCAN on three strongly magnetic metals, the net moment's fall with pressure was within 12% of the measured one in two of them, but three times too small in YFe₂, and in 29 crystals whose d ln m/d ln V was 1 or more, another meta-GGA found no magnetic order in half, and typically differed by a factor of two in the rest."}, "notes": ["The remaining notes are on the crystal's structure and ground state.", "r²SCAN puts the magnetic metals Cr, Fe and Co too low in energy beside many of their compounds, so one that has been made can seem unstable, most of all where that element is among its competing phases.", "r²SCAN can give a metal moments that are too large, or that the real one lacks, and can choose the wrong order."], "caution": "The crystal's structure or ground state is in some doubt; see the notes after the results.", "structure": {"cell": {"a": 8.403, "c": 4.388}, "sites": [["La", "1a", 0, 0, 0], ["La", "3f", 0.5, 0, 0], ["Co", "2d", "1/3", "2/3", 0.5], ["Ge", "6m", 0.1733, 0.3466, 0.5]], "relaxed_in": "r²SCAN", "starting_structure": "a calculated one, made by putting other elements into a structure from the Materials Project or the Crystallography Open Database and relaxing it with the learned potential PET-OMat"}, "values": {"log_moment_slope_with_log_volume": 1.56, "hydrostatic_bulk_modulus_GPa": 80.8}, "ground_state": {"method": "r²SCAN", "program": "dft", "energy_above_hull_meV_per_atom": 8, "magnetic_order": "antiferromagnetic"}, "notes_on_the_results": {"notes": ["With 2% less and more volume (steps of 0.02 in ln V), and the shape and atoms relaxed, in the same magnetic order, the pressure changes by +1.68 and −1.55 GPa, which is a bulk modulus of 80.8 GPa. Each 1% of volume changes a by 0.27% and c by 0.45%.", "The integral of the spin density's size, which is 0.29 μB per atom, changes by −3.35% when squeezed and by +2.90% when stretched, so d ln m/d ln V is 1.56.", "The remaining notes are on the crystal's structure and ground state.", "In its magnetic order, a distortion shifts atoms by up to 0.05 Å, which is averaged out in the structure that is given."]}, "run_times": {"this_property": ["r²SCAN relaxation in a fixed cell, 6 runs (24 atoms, 180 k-points, spin-polarised): from 70 s (2 steps) to 2.4 min (4 steps) on 16 vCPUs (Intel Xeon), summing to 11 min."]}}